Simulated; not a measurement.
{"material": "Pb(111) on TaC(001) (rock salt structure)", "family": "metal films on conducting carbides and nitrides", "design": {"metal": "Pb(111)", "substrate": "TaC(001)"}, "interface": "Pb(111) on TaC(001) (rock salt structure)", "metal_structure": "fcc", "model": "A clean film on a clean face, at 0 K. It is strained to a common cell with at least six of its atoms to a layer, and never to a smaller one or a multiple of that, even where the two lattices match, so it usually meets the face at many different sites. The work of adhesion is the work to part them, or twice the metal's surface energy if that is less. The contact angle follows from it by the Young–Dupré equation.", "method": "r²SCAN+rVV10 with PAW at 450 eV, in the DFT code. The learned potential PET-MAD searched for the face's reconstruction and the film's placing, and DFT relaxed the lowest that it found, with the ceramic's lower half held and the film's outer layers rigid. There is no dipole correction. Each material's crystal and surface energy, and an insulator's band edges, were calculated once beforehand, and aren't among this design's timed runs.", "check_against_measurements": {"summary": "The work of adhesion was compared with published wetting, mostly read at second hand (Samsonov 1980, Xiao 1996, Nicholas 1998, Frage 2002, and others). Nearly all is of liquid drops, whose works were divided by 0.78, the median ratio of the liquids' measured tensions to the calculated surface energies. Only six pairs on these crystals were scored, too few for a verdict. Changes between Ag, Cu, Co and Ni on TiN were 0.89 J/m² off, against 1.68 for predicting none. The one change of substrate was 2.7 J/m² off, against a single doubtful angle for Co on ZrN, so the least change is supported only for a change of metal. On TiN and TiC, Ag, Cu, Co and Sn came out 0.5 to 1.2 J/m² too high. Pairs that reacted in the laboratory or were disputed were left out, though some are allowed here, such as Co on TiC. The angle was not scored, and the height is unchecked. Those six are all on the rock salt structure. Two that were found later, Cu on Mo₂C and Ag on Ti₂SnC, were missed by 0.1 and 0.2 J/m². The second was calculated to wet fully, so its value is just twice silver's surface energy. The other structures are unchecked, as are films of Sb, Bi and compounds.", "properties": {"work of adhesion": {"bar": "missed, with an error in a change of 1.30 J/m² where at most 0.45 was allowed, on 4 independent changes where 8 were needed", "least_change_taken_as_resolved": "1.5 J/m²"}}}, "work_of_adhesion_J_per_m2": 0.93, "work_to_part_J_per_m2": 1.05, "work_to_part_before_sides_relax_J_per_m2": 1.21, "work_to_part_by_PET_MAD_J_per_m2": 0.52, "given_back_as_sides_relax_J_per_m2": {"film": 0.05, "ceramic": 0.11}, "contact_angle_degrees": 0, "metal_surface_energy_J_per_m2": 0.47, "ceramic_surface_energy_mean_of_both_faces_J_per_m2": 2.14, "first_layer_above_highest_ceramic_atom_angstrom": 2.8, "first_layer_to_nearest_ceramic_atom": {"Pb–C": {"least_angstrom": 2.69, "mean_angstrom": 2.97, "film_atoms": 9, "film_atoms_near_the_least": 5, "near_means_within_angstrom": 0.35}, "Pb–Ta": {"least_angstrom": 3.24, "mean_angstrom": 3.3, "film_atoms": 9, "film_atoms_near_the_least": 9, "near_means_within_angstrom": 0.35}}, "in_the_top_angstrom_of_a_cell_of_the_bare_face": "1 C and 1 Ta", "area_angstrom2": 99.2, "film_principal_strains": [0.0382, -0.001], "angle_as_laid_between_film_shortest_in_plane_bond_and_face_shortest_repeat_degrees": 0.0, "k_mesh": [4, 2, 1], "structure_relaxed_by_PET_MAD": {"cell_angstrom": [[-6.299, 0.0, 0.0], [-3.15, -15.748, 0.0], [0.0, 0.0, 29.288]], "elements": ["C", "C", "C", "C", "C", "C", "C", "C", "C", "C", "Ta", "Ta", "Ta", "Ta", "Ta", "Ta", "Ta", "Ta", "Ta", "Ta", "C", "C", "C", "C", "C", "C", "C", "C", "C", "C", "Ta", "Ta", "Ta", "Ta", "Ta", "Ta", "Ta", "Ta", "Ta", "Ta", "C", "C", "C", "C", "C", "C", "C", "C", "C", "C", "Ta", "Ta", "Ta", "Ta", "Ta", "Ta", "Ta", "Ta", "Ta", "Ta", "C", "C", "C", "C", "C", "C", "C", "C", "C", "C", "Ta", "Ta", "Ta", "Ta", "Ta", "Ta", "Ta", "Ta", "Ta", "Ta", "Pb", "Pb", "Pb", "Pb", "Pb", "Pb", "Pb", "Pb", "Pb", "Pb", "Pb", "Pb", "Pb", "Pb", "Pb", "Pb", "Pb", "Pb", "Pb", "Pb", "Pb", "Pb", "Pb", "Pb", "Pb", "Pb", "Pb", "Pb", "Pb", "Pb", "Pb", "Pb", "Pb", "Pb", "Pb", "Pb"], "positions_angstrom": [[-4.726, -11.025, 5.5], [-4.726, -7.875, 5.5], [-4.726, -4.725, 5.5], [-4.726, -1.576, 5.5], [-7.875, -11.025, 5.5], [-1.576, -7.875, 5.5], [-1.576, -4.725, 5.5], [-1.576, -1.576, 5.5], [-4.726, -14.174, 5.5], [-7.875, -14.174, 5.5], [-6.3, -12.599, 5.703], [-6.3, -9.45, 5.703], [-6.3, -6.3, 5.703], [-6.3, -3.15, 5.703], [-3.15, -12.599, 5.703], [-3.15, -9.45, 5.703], [-3.15, -6.3, 5.703], [-3.15, -3.15, 5.703], [-3.15, -0.001, 5.703], [-0.001, -0.001, 5.703], [-6.299, -12.599, 7.799], [-6.299, -9.449, 7.799], [-6.299, -6.299, 7.799], [-6.299, -3.15, 7.799], [-3.15, -12.599, 7.799], [-3.15, -9.449, 7.799], [-3.15, -6.299, 7.799], [-3.15, -3.15, 7.799], [-3.15, 0.0, 7.799], [0.0, 0.0, 7.799], [-4.724, -11.024, 7.799], [-4.724, -7.874, 7.799], [-4.724, -4.724, 7.799], [-4.724, -1.575, 7.799], [-7.874, -11.024, 7.799], [-1.575, -7.874, 7.799], [-1.575, -4.724, 7.799], [-1.575, -1.575, 7.799], [-4.724, -14.173, 7.799], [-7.874, -14.173, 7.799], [-4.725, -11.024, 10.054], [-4.726, -7.874, 10.052], [-4.725, -4.724, 10.052], [-4.725, -1.573, 10.053], [-7.873, -11.024, 10.052], [-1.572, -7.875, 10.051], [-1.573, -4.723, 10.05], [-1.574, -1.575, 10.052], [-4.724, -14.175, 10.053], [-7.874, -14.172, 10.053], [-6.297, -12.6, 9.997], [-6.296, -9.451, 10.005], [-6.297, -6.298, 10.008], [-6.296, -3.146, 10.003], [-3.153, -12.595, 9.992], [-3.153, -9.447, 9.993], [-3.152, -6.299, 9.994], [-3.153, -3.15, 9.993], [-3.152, -0.002, 9.992], [0.001, 0.004, 9.994], [-6.298, -12.597, 12.329], [-6.297, -9.448, 12.328], [-6.297, -6.298, 12.326], [-6.298, -3.148, 12.329], [-3.15, -12.603, 12.318], [-3.15, -9.452, 12.31], [-3.149, -6.297, 12.308], [-3.15, -3.144, 12.312], [-3.15, 0.005, 12.321], [0.0, -0.001, 12.327], [-4.713, -11.025, 12.155], [-4.707, -7.874, 12.152], [-4.706, -4.725, 12.152], [-4.718, -1.573, 12.152], [-7.89, -11.029, 12.147], [-1.596, -7.876, 12.147], [-1.594, -4.717, 12.145], [-1.589, -1.567, 12.147], [-4.726, -14.172, 12.151], [-7.879, -14.176, 12.15], [-6.473, -6.261, 14.961], [-9.654, -4.437, 15.239], [-6.51, -2.808, 15.007], [-6.509, -9.704, 14.987], [-9.655, -8.034, 15.238], [-6.556, -13.189, 15.109], [-9.704, -11.558, 15.204], [-12.855, -16.679, 15.188], [-9.711, -15.052, 15.142], [-8.734, -6.254, 17.988], [-5.574, -4.52, 18.067], [-8.744, -2.721, 18.026], [-8.749, -9.788, 18.013], [-5.575, -8.003, 18.07], [-8.758, -13.292, 18.027], [-11.897, -11.488, 18.046], [-8.746, -16.784, 18.036], [-11.908, -14.972, 18.033], [-10.718, -6.254, 20.928], [-7.568, -4.504, 20.928], [-4.419, -2.754, 20.928], [-10.718, -9.754, 20.928], [-7.568, -8.004, 20.928], [-10.718, -13.253, 20.928], [-7.568, -11.503, 20.928], [-10.718, -16.753, 20.928], [-7.568, -15.003, 20.928], [-6.519, -6.254, 23.788], [-9.668, -4.504, 23.788], [-6.519, -2.754, 23.788], [-6.519, -9.754, 23.788], [-9.668, -8.004, 23.788], [-6.519, -13.253, 23.788], [-9.668, -11.503, 23.788], [-12.818, -16.753, 23.788], [-9.668, -15.003, 23.788]]}, "structure_relaxed_by_DFT": {"cell_angstrom": [[-6.299, 0.0, 0.0], [-3.15, -15.748, 0.0], [0.0, 0.0, 29.288]], "elements": ["C", "C", "C", "C", "C", "C", "C", "C", "C", "C", "Ta", "Ta", "Ta", "Ta", "Ta", "Ta", "Ta", "Ta", "Ta", "Ta", "C", "C", "C", "C", "C", "C", "C", "C", "C", "C", "Ta", "Ta", "Ta", "Ta", "Ta", "Ta", "Ta", "Ta", "Ta", "Ta", "C", "C", "C", "C", "C", "C", "C", "C", "C", "C", "Ta", "Ta", "Ta", "Ta", "Ta", "Ta", "Ta", "Ta", "Ta", "Ta", "C", "C", "C", "C", "C", "C", "C", "C", "C", "C", "Ta", "Ta", "Ta", "Ta", "Ta", "Ta", "Ta", "Ta", "Ta", "Ta", "Pb", "Pb", "Pb", "Pb", "Pb", "Pb", "Pb", "Pb", "Pb", "Pb", "Pb", "Pb", "Pb", "Pb", "Pb", "Pb", "Pb", "Pb", "Pb", "Pb", "Pb", "Pb", "Pb", "Pb", "Pb", "Pb", "Pb", "Pb", "Pb", "Pb", "Pb", "Pb", "Pb", "Pb", "Pb", "Pb"], "positions_angstrom": [[-4.726, -11.025, 5.5], [-4.726, -7.875, 5.5], [-4.726, -4.725, 5.5], [-4.726, -1.576, 5.5], [-7.875, -11.025, 5.5], [-1.576, -7.875, 5.5], [-1.576, -4.725, 5.5], [-1.576, -1.576, 5.5], [-4.726, -14.174, 5.5], [-7.875, -14.174, 5.5], [-6.3, -12.599, 5.703], [-6.3, -9.45, 5.703], [-6.3, -6.3, 5.703], [-6.3, -3.15, 5.703], [-3.15, -12.599, 5.703], [-3.15, -9.45, 5.703], [-3.15, -6.3, 5.703], [-3.15, -3.15, 5.703], [-3.15, -0.001, 5.703], [-0.001, -0.001, 5.703], [-6.299, -12.599, 7.799], [-6.299, -9.449, 7.799], [-6.299, -6.299, 7.799], [-6.299, -3.15, 7.799], [-3.15, -12.599, 7.799], [-3.15, -9.449, 7.799], [-3.15, -6.299, 7.799], [-3.15, -3.15, 7.799], [-3.15, 0.0, 7.799], [0.0, 0.0, 7.799], [-4.724, -11.024, 7.799], [-4.724, -7.874, 7.799], [-4.724, -4.724, 7.799], [-4.724, -1.575, 7.799], [-7.874, -11.024, 7.799], [-1.575, -7.874, 7.799], [-1.575, -4.724, 7.799], [-1.575, -1.575, 7.799], [-4.724, -14.173, 7.799], [-7.874, -14.173, 7.799], [-4.722, -11.027, 10.045], [-4.72, -7.875, 10.046], [-4.72, -4.728, 10.047], [-4.721, -1.577, 10.046], [-7.873, -11.028, 10.048], [-1.574, -7.879, 10.051], [-1.574, -4.724, 10.05], [-1.574, -1.576, 10.048], [-4.722, -14.176, 10.045], [-7.873, -14.177, 10.046], [-6.298, -12.606, 9.977], [-6.3, -9.453, 9.981], [-6.303, -6.301, 9.982], [-6.299, -3.148, 9.981], [-3.147, -12.6, 9.973], [-3.146, -9.451, 9.973], [-3.141, -6.302, 9.974], [-3.146, -3.153, 9.974], [-3.148, -0.005, 9.974], [0.002, 0.0, 9.976], [-6.293, -12.596, 12.26], [-6.292, -9.448, 12.266], [-6.291, -6.303, 12.267], [-6.291, -3.157, 12.267], [-3.146, -12.608, 12.253], [-3.147, -9.456, 12.249], [-3.146, -6.302, 12.248], [-3.147, -3.149, 12.25], [-3.145, 0.002, 12.254], [0.006, -0.009, 12.258], [-4.718, -11.029, 12.155], [-4.713, -7.879, 12.156], [-4.712, -4.727, 12.158], [-4.72, -1.577, 12.158], [-7.881, -11.041, 12.161], [-1.584, -7.883, 12.165], [-1.582, -4.717, 12.163], [-1.58, -1.564, 12.161], [-4.724, -14.17, 12.157], [-7.876, -14.185, 12.159], [-6.611, -6.267, 14.941], [-9.787, -4.503, 15.168], [-6.625, -2.762, 14.996], [-6.615, -9.763, 14.969], [-9.796, -7.981, 15.158], [-6.612, -13.277, 15.048], [-9.794, -11.472, 15.146], [-12.919, -16.782, 15.127], [-9.778, -14.986, 15.073], [-8.669, -6.252, 17.837], [-5.576, -4.548, 17.941], [-8.683, -2.728, 17.867], [-8.687, -9.777, 17.847], [-5.58, -8.015, 17.946], [-8.702, -13.308, 17.877], [-11.879, -11.481, 17.924], [-8.718, -16.815, 17.914], [-11.857, -14.968, 17.888], [-10.734, -6.244, 20.692], [-7.585, -4.494, 20.692], [-4.435, -2.745, 20.692], [-10.734, -9.744, 20.692], [-7.585, -7.994, 20.692], [-10.734, -13.243, 20.692], [-7.585, -11.494, 20.692], [-10.734, -16.743, 20.692], [-7.585, -14.993, 20.692], [-6.535, -6.244, 23.553], [-9.684, -4.494, 23.553], [-6.535, -2.745, 23.553], [-6.535, -9.744, 23.553], [-9.684, -7.994, 23.553], [-6.535, -13.244, 23.553], [-9.684, -11.494, 23.553], [-12.834, -16.743, 23.553], [-9.684, -14.993, 23.553]]}, "work_of_adhesion_is_capped": "The calculated work to part is larger than the metal's own work of cohesion, so the work of adhesion is the latter. The work to part is the interface's, and a margin of under about 0.1 J/m² doesn't settle which would break first.", "run_times": ["search of a film's placings with PET-MAD (116 atoms): 60 s on 16 vCPUs (AMD EPYC).", "r²SCAN+rVV10 relaxation of a slab, 5 runs (36 to 116 atoms): 57 to 319 s each on 16 vCPUs (AMD EPYC, Intel Xeon)."]}